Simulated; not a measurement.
{"formula": "Ca3Zn3Si", "space_group": "C2/m", "property": "optical response and colour of a metal", "method": {"name": "r²SCAN", "program": "dft", "known_error": "In our tests on 21 metals, its reflectance near 633 nm missed the measured one by 4 percentage points in the median, but by 19 to 28 in copper, TiN and AuAl₂, and in an earlier test by 38 in VN."}, "notes": ["The spectrum is that of independent particles, without local fields or spin–orbit coupling. The free electrons' damping isn't calculated, but taken as 0.1 eV. The transitions between bands are smeared by 0.1 eV, and their lifetimes, which would smooth peaks and dips, are left out.", "A reflectance is a flat surface's at normal incidence, and the colour is that of its mirror reflection in daylight. They and ε are means over polarisations. The film is free-standing and has that mean ε, and the sunlight is AM1.5G. The sphere is far smaller than the wavelength, and a value for a range is a mean over photon energy. The dip is the lowest clear local minimum from 390 to 750 nm, and its place is only rough.", "The lowest plasmon is taken as the first energy at which ε₁ rises through zero with an ε₂ under 2, or under 5 if that zero is sharp. The strongest peak of energy loss can lie far higher. Over 8 eV ε₁ often grazes zero, so the plasmon can be many eV wide, and another zero could have counted. Its energy hasn't been tested against measurement."], "structure": {"cell": {"a": 10.655, "b": 4.272, "c": 15.043, "beta": 108.4}, "sites": [["Ca", "4i", 0.043, 0, 0.392], ["Ca", "4i", 0.1033, 0, 0.9184], ["Ca", "4i", 0.2609, 0, 0.2376], ["Zn", "4i", 0.3598, 0, 0.4628], ["Zn", "4i", 0.401, 0, 0.9228], ["Zn", "4i", 0.4409, 0, 0.7633], ["Si", "4i", 0.2518, 0, 0.6107]], "relaxed_in": "r²SCAN", "starting_structure": "a calculated one from the Alexandria database"}, "values": {"unscreened_plasma_energy_of_free_electrons_eV": 3.09, "least_unscreened_plasma_energy_over_polarisations_eV": 2.07, "polarisation_of_plasmon_and_onset": "in the direction in which the crystal conducts best", "lowest_plasmon_eV": 12.14, "interband_onset_eV": null, "reflectance_percent": {"450 nm": 48, "550 nm": 46, "633 nm": 51, "650 nm": 51}, "permittivity_at_633_nm": {"ε1": -1.4, "ε2": 15}, "dip_in_reflectance": {"wavelength_nm": 520, "reflectance_percent": 45}, "interband_ε2": {"0.5 eV": 46, "0.75 eV": 27, "1 eV": 30, "1.25 eV": 24, "1.5 eV": 17, "2 eV": 15, "3 eV": 12, "5 eV": 4.2}, "plasmonic_quality_−ε1/ε2_at_633_nm": 0.09, "colour_CIELAB": {"L*": 75, "a*": 4, "b*": 0, "C*": 4}, "sunlight_absorbed_by_an_opaque_piece_percent": 44, "daylight_through_a_10_nm_film_percent": 34, "width_of_hyperbolic_range_eV": 0.0, "absorption_of_a_small_sphere_in_water_um2_per_um3": {"400 to 700 nm": 21, "700 to 1350 nm": 7.3}, "mean_interband_ε2_from_800_to_2500_nm": 27}, "ground_state": {"method": "r²SCAN", "program": "dft", "energy_above_hull_meV_per_atom": 67, "magnetic_order": "none"}, "notes_on_the_results": {"notes": ["The free electrons' plasma energy is 3.09 eV (3.8 along b, 3.2 at 31° from c and 2.1 at 12° from a). The plasmon is given for light polarised in the direction in which the crystal conducts best. That polarisation's ε₁ first rises through zero at 2.24 eV, but with an ε₂ of 9.4 that is too damped to count as a plasmon. The lowest zero that is sharp, or has little loss, is the plasmon at 12.14 eV.", "For light polarised in the direction in which the crystal conducts best, the ε₂ of the transitions between bands is already over 1 at 0.3 eV, the lowest energy that is looked at, so no onset is given. A clear window, in which it stays under 1 just above the plasmon, is looked for only where the plasmon lies under 5 eV.", "At 633 nm, by axis, ε is −3.8 + 11i at 5° from c, −1.0 + 11i along b and 0.72 + 23i nearly perpendicular to the bc plane. Depending on the polarisation, the reflectance runs from 46 to 55%, a contrast of 9 points.", "The absorption of a small sphere of it in water has no strong, clear peak between 0.5 and 5 eV, but rises to 110 μm² per μm³ by 5 eV. The sphere's plasmon needs ε₁ near −3.5 and a small ε₂.", "From 0.39 eV to 1.26 eV, ε₁ is negative for one polarisation and positive for another, and that is the widest of several such stretches. But to count as hyperbolic it has to be larger in size than ε₂ in both, and no such range is 0.05 eV wide. Within that stretch it comes nearest at 0.79 eV, where ε is −15 + 23i along b and 17 + 27i at 3° from a."]}, "run_times": {"this_property": ["r²SCAN single point with independent-particle optics (14 atoms, 200 k-points, 100-point k-mesh for the optics, 193 bands, k·p interpolation between the k-points): 68 s on 16 vCPUs (AMD EPYC)."]}}